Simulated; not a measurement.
{"formula": "KYC8O8", "space_group": "P4/mcc", "property": "refractive index and optical absorption", "method": {"name": "r²SCAN by independent particles, moved to HSE06's gap, without excitons, local fields, phonons or spin–orbit coupling", "program": "dft", "known_error": "In our tests on 54 crystals with direct gaps over 1.2 eV, it missed the refractive index measured below the gap by 3% on average, while Abbe numbers were about a quarter too high, and absorption near the edge was often only half the measured."}, "notes": ["Local fields, which are strong in a molecule or a molecular ion, would lower the index most along its bonds, and can halve the birefringence, though they hardly changed a carbonate's.", "The onsets share the error of HSE06's gap. In our tests on 150 semiconductors to which it gave 1 to 4 eV, HSE06 missed the measured gap by 0.3 eV on average, and was up to about 1 eV too narrow in ionic ones.", "The remaining notes are on the crystal's structure and ground state.", "The gap in r²SCAN is typically 20 to 30% too narrow, by our tests."], "values": {"refractive_index_at_long_wavelengths": 1.86, "electronic_permittivity": 3.48, "refractive_index_at_589_nm": 1.93, "refractive_index_at_589_nm_by_polarisation": {"across c": 1.84, "along c": 2.1}, "birefringence_at_long_wavelengths": 0.228, "birefringence_at_589_nm": 0.259, "abbe_number": 19, "onset_of_direct_absorption_at_1_per_μm_eV": 4.01, "onset_above_band_gap_eV": 0.3, "onset_of_direct_absorption_at_10_per_μm_eV": 4.8, "direct_absorption_at_589_nm_per_μm": 0, "efficiency_of_an_ideal_solar_cell_0.5_μm_thick_by_direct_absorption_percent": 0.0}, "structure": {"cell": {"a": 6.187, "c": 11.616}, "sites": [["K", "2a", 0, 0, 0.25], ["Y", "2c", 0.5, 0.5, 0.25], ["C", "16n", 0.098, 0.4341, 0.0631], ["O", "16n", 0.2148, 0.352, 0.1395]], "relaxed_in": "r²SCAN", "starting_structure": "a measured one from the Crystallography Open Database"}, "ground_state": {"method": "r²SCAN", "program": "dft", "energy_above_hull_meV_per_atom": 336, "magnetic_order": "none"}, "notes_on_the_results": {"notes": ["Every transition is moved up by 1.16 eV, which makes the least direct gap 3.81 eV, as in HSE06. The band gap in HSE06 is 3.71 eV, and without phonons nothing is absorbed between the two.", "The transition across r²SCAN's least direct gap, at M, is forbidden or nearly so: its Kane energy 2|p|²/m is under 0.01 eV. The first transition at that point whose mean Kane energy is 1 eV or more lies 0.98 eV higher.", "The polarisations' onsets lie close together: their spread, from where one reaches 1 per μm to where all do, is 0.03 eV.", "Up to 11 eV, the mean ε₂, smoothed by 0.1 eV, has 5 peaks, of which the lowest in energy and the most prominent are 12 at 5.2 eV, 0.89 at 6.3 eV, 0.75 at 7.2 eV and 4.5 at 8.4 eV."]}, "run_times": {"this_property": ["HSE06 single point (36 atoms, 32 k-points): 27 s on 16 vCPUs (AMD EPYC).", "r²SCAN single point with independent-particle optics (36 atoms, 75 k-points, 210 bands, k·p interpolation between the k-points): 85 s on 4 vCPUs (AMD EPYC).", "r²SCAN single point with independent-particle optics (36 atoms, 75 k-points, 1 k-point for the optics, 64 empty bands): 25 s on 4 vCPUs (AMD EPYC).", "Together these used 15 vCPU-minutes."]}}